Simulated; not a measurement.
{"formula": "IrIn4S", "space_group": "Imma", "property": "electric field gradients and quadrupole couplings", "method": {"name": "r²SCAN", "program": "dft", "known_error": "These runs use's own PAW data, which differ from the ground state's."}, "notes": ["The gradients are for atoms at rest. Vzz is the tensor's principal value of largest size. A coupling is the size of eQVzz/h, for the isotope's tabulated quadrupole moment Q (Stone, IAEA, INDC(NDS)-0833, 2021). A site's number counts its element's sites in the structure's order.", "Spin–orbit coupling is left out, which can move the gradients at and beside Ir and In. In our tests it moved some heavy elements' by next to nothing, and Bi's in Bi₂Se₃ by over half."], "caution": "Some of these results are doubtful; see the notes after them.", "structure": {"cell": {"a": 6.584, "b": 12.634, "c": 6.677}, "sites": [["Ir", "4a", 0, 0, 0], ["In", "8g", 0.25, 0.1046, 0.25], ["In", "8g", 0.25, 0.6322, 0.25], ["S", "4e", 0, 0.25, 0.4132]], "relaxed_in": "r²SCAN", "starting_structure": "a calculated one from the Alexandria database"}, "values": {"sites": {"Ir": {"Vzz_1e21_V_per_m2": -13.3, "asymmetry": 0.98, "isotope": "191Ir", "quadrupole_coupling_size_MHz": 262, "highest_NQR_line_MHz": 150}, "In1": {"Vzz_1e21_V_per_m2": -23.3, "asymmetry": 0.5, "isotope": "115In", "quadrupole_coupling_size_MHz": 434, "highest_NQR_line_MHz": 70.9}, "In2": {"Vzz_1e21_V_per_m2": 22.8, "asymmetry": 0.23, "isotope": "115In", "quadrupole_coupling_size_MHz": 425, "highest_NQR_line_MHz": 70.6}, "S": {"Vzz_1e21_V_per_m2": -2.94, "asymmetry": 0.05, "isotope": "33S", "quadrupole_coupling_size_MHz": 4.94, "highest_NQR_line_MHz": 2.47}}}, "ground_state": {"method": "r²SCAN", "program": "dft", "energy_above_hull_meV_per_atom": 99, "magnetic_order": "none"}, "notes_on_the_results": {"notes": ["By Löwdin's projections in the DFT code, Ir's d orbitals hold 8.23 electrons, and dxy + dx²−y² − (dxz + dyz)/2 − dz² is −0.04, with z along the axis of Vzz. These counts move charge from anions to cations, so they compare only between sites with like neighbours, and to about 0.03 electron. A positive imbalance makes Vzz more positive, but uneven p orbitals, which aren't counted, often outweigh it.", "The gradient at Ir is less sure than the known error says.", "At In1, In2 and S, a coarser mesh of k-points may change the gradient by up to a quarter, or by 0.04 × 10²¹ V/m² where it is small.", "Where the asymmetry is near 1, Vzz's sign and axis say little."]}, "run_times": {"this_property": ["r²SCAN single point with electric field gradients (12 atoms, 720 k-points): 2.4 min on 4 vCPUs (Intel Xeon).", "r²SCAN single point with electric field gradients on a coarser k-mesh as a check (12 atoms, 320 k-points): 40 s on 4 vCPUs (Intel Xeon).", "r²SCAN single point (12 atoms, 320 k-points): 18 s on 16 vCPUs (Intel Xeon).", "Together these used 17 vCPU-minutes."]}}